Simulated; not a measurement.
{"formula": "CrV2Te6", "space_group": "C2/m", "property": "plasma frequency and Fermi velocity", "method": {"name": "r²SCAN+rVV10", "program": "The DFT code and BoltzTraP2 26.3.1", "known_error": "In our tests on 28 metals, its plasma frequencies missed the measured ones by 13% in the median and were mostly too high, most of all in the magnets Fe and FeSn, at 1.7 and 2.6 times the measured."}, "notes": ["BoltzTraP2 interpolated the bands from 1897 irreducible k-points. The sums over the Fermi surface are at 300 K, without spin–orbit coupling. The plasma frequency is Drude's, unscreened. All electrons are taken to have one mean free path λ, which isn't calculated. Correlations that make electrons heavier are left out.", "These are the figures of the magnetic order that is given, and can change much with that order.", "The remaining notes are on the crystal's structure and ground state.", "r²SCAN+rVV10 can give a metal moments that are too large, or that the real one lacks, and can choose the wrong order."], "caution": "The crystal's structure or ground state is in some doubt; see the notes after the results.", "values": {"plasma_frequency_eV": 2.61, "rms_fermi_velocity_1e5_m_per_s": 4.3, "resistivity_times_mean_free_path_1e-16_ohm_m2": 36.2, "lowest_plasma_frequency_eV": 1.97, "highest_plasma_frequency_eV": 2.95, "resistivity_times_mean_free_path_along_best_axis_1e-16_ohm_m2": 29.2, "resistivity_times_mean_free_path_along_worst_axis_1e-16_ohm_m2": 63.7, "spin_polarisation_of_current_percent": -41}, "structure": {"cell": {"a": 17.165, "b": 3.655, "c": 7.945, "beta": 107.15}, "sites": [["Cr", "2a", 0, 0, 0], ["V", "4i", 0.3238, 0, 0.6469], ["Te", "4i", 0.1649, 0, 0.0931], ["Te", "4i", 0.1626, 0, 0.5935], ["Te", "4i", 0.4928, 0, 0.7481]], "relaxed_in": "r²SCAN+rVV10", "starting_structure": "a calculated one from the Alexandria database"}, "ground_state": {"method": "r²SCAN+rVV10", "program": "dft", "energy_above_hull_meV_per_atom": 79, "magnetic_order": "ferromagnetic", "kind_of_order_is_decided_in_this_method": false}, "notes_on_the_results": {"notes": ["The plasma frequency is 2.95 eV along b, 2.79 at 28° from [101] and 1.97 at 13° from [10−1], with a root mean square of 2.61.", "The resistivity times λ is 29.2 × 10⁻¹⁶ Ω m² at 27° from [101], 30.3 along b and 63.7 at 14° from [10−1], with a harmonic mean of 36.2.", "The mean plasma frequency is 1.41 eV for the majority spin and 2.19 eV for the minority spin, which add in squares. In these sums the two spins have 0.24 and 0.13 states per eV and atom, with root-mean-square velocities of 2.87 and 6.18 × 10⁵ m/s. With one relaxation time, the current's spin polarisation is 41%, in favour of the minority spin.", "The remaining notes are on the crystal's structure and ground state.", "Another structure of this formula, one from OQMD in space group C2/m too but with its atoms arranged differently, lies 12 meV per atom below the crystal.", "The magnetic order is undecided, since the lowest states are too close to rank with confidence."]}, "run_times": {"this_property": ["r²SCAN+rVV10 single point with band energies, 9 runs (9 atoms, 450 k-points, spin-polarised): from 38 s (bands at 262 k-points) to 68 s (bands at 685 k-points) on 16 vCPUs (AMD EPYC), summing to 7.6 min.", "BoltzTraP2, band interpolation and Boltzmann transport, 4 runs (9 atoms, 12 bands): from 5 s (112 irreducible k-points) to 25 s (1,897 irreducible k-points) on 4 vCPUs (AMD EPYC), summing to 44 s.", "Together these used 2.1 vCPU-hours."]}}